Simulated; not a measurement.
{"step": "Ir(CH2CHCH2)* + O* → Ir(CH2CHCH)* + OH*", "face": "Ir(100)", "about": "Part of a network of reactions for the thermal atomic layer deposition of Ir on itself. The slab was cut from the crystal at rev-vdW-DF2's lattice (a = 3.859 Å), and is 7.7 Å thick, with its lowest 60% of atoms held. In rev-vdW-DF2 its surface energy is 22% above that of the lowest face that was tried, (111). In rev-vdW-DF2's tests of this slab with Cl, CO and an adatom, a finer k-mesh than the energies' moved an energy of adsorption by up to 0.009 eV (0.5%), a wider cell (where the site was the same) by 0.02 eV (0.9%), and more held layers by 0.06 eV (3.3%), where the percentages are of those energies' mean size. This face is as it was cut. A real clean Ir(100) takes on a denser, nearly hexagonal top layer, which many adsorbates undo, and which wasn't calculated.", "method": "Plane-wave PAW DFT in our DFT code. rev-vdW-DF2 made the structures and vibrations, from starts that learned potentials proposed, and r²SCAN+rVV10, optB88-vdW and RPBE are single points on those structures. optB88-vdW is close kin to rev-vdW-DF2, so their agreement shows little, and RPBE has no dispersion, so it binds large fragments too weakly. A star marks what is adsorbed. Each fragment is alone in its cell on a clean face, where a film that grows is crowded and rough. Energies are electronic, with no zero-point energy unless they say so. The slab is Ir80, with its lowest 48 atoms held, in a cell of 1.19 nm² by 25 Å, with a dipole correction. Its k-mesh is 2×2 shifted for structures and 3×3 shifted for energies, which are extrapolated from a Gaussian smearing of 0.2 eV. Each energy had a search for lower electronic states. rev-vdW-DF2's also tested for a magnet, and the other methods have spin only where it found one. Wavenumbers are with the slab held still, so by the reduced mass the stretch of a bond to one of its atoms is too low, by up to about half where that atom is much the lighter. Reactants and products are each at their lowest found, and apart, from runs that aren't among those timed here. Atoms count as bonded within 1.22 times the sum of their covalent radii plus 0.1 Å, and hollows of different stacking aren't told apart.", "search": "The learned potential PET-MAD began 18 scans and 40 guesses with the bonds half made, and refined the lowest, which it also tried at 24 other places. Another learned potential climbed from 32 copies of the lowest tops. DFT tried 3 of the lowest paths, and a lower one may exist. Moves between sites and conformers are taken to be faster than the step. One calculator jumped between all these structures, which is the likely cause of any warning on its trajectory's energy.", "known_errors": ["Against 15 barriers of small molecules on Ru, Rh, Ir and NiAl, derived from measurements (three are those of functionals that match molecular beams, one of them RPBE), the mean absolute error was 0.41 eV (46% of the mean size) in rev-vdW-DF2, 0.50 (55%) in r²SCAN+rVV10, 0.35 (39%) in optB88-vdW and 0.16 (18%) in RPBE. On average rev-vdW-DF2 put the 7 from the gas 0.56 eV (77%) too low, the 5 splittings on the surface 0.29 eV (31%) too low and the 3 recombinations 0.28 eV (22%) too high. In rev-vdW-DF2, 29 differences between them of over 0.2 eV (0.87 on average) were 58% off, and 86% had the right sign. So rev-vdW-DF2 missed our pass mark (0.2 eV and 25%, with differences under 50% off and 85% right in sign). RPBE met it. Trends between faces are barely tested. No measured case had a halogen, a precursor or a large ligand, or was on Mo or a silicide.", "In all 26 whole reactions that were checked against tabulated enthalpies (of metal halides, carbonyls and RuO₄), all four methods put the way from the gaseous precursor to the film too far uphill, by a mean 1.6 to 1.9 eV a molecule (47% to 57% of the mean size). Their spread doesn't show this error, and how it's shared among the steps is unknown.", "A random 162 steps were searched again on PET-MAD alone, about three times as hard and from another seed. In rev-vdW-DF2 its top was over 0.1 eV lower (about 14% of a typical barrier) in 24, and that much higher in 11. Only 10 of the lower ones were converged saddles that lead to the products, and those were at most 0.5 eV lower.", "As a test of the program alone, VASP made r²SCAN+rVV10 single points on the same structures for 1099 steps of smaller fragments without spin. Its barriers differed from our DFT code's by a mean 0.004 eV (0.6% of their mean size), and by at most 0.03."], "outcome": "The top is a saddle that was converged on DFT's forces, with a negative curvature along its mode. DFT relaxations from its two sides gave the structures before and after it. Those could stop at 0.05 eV/Å, so either may be a shelf and no true minimum.", "top_above_the_reactants_eV": {"rev-vdW-DF2": 0.77, "r²SCAN+rVV10": 0.75, "optB88-vdW": 0.9, "RPBE": 0.84, "range": "0.15 eV, 18% of their mean size (0.15 eV without RPBE)"}, "reaction_energy_eV": {"rev-vdW-DF2": -0.31, "r²SCAN+rVV10": -0.4, "optB88-vdW": -0.24, "RPBE": -0.32, "range": "0.16 eV, 50% of their mean size (0.16 eV without RPBE)", "signs": "agree"}, "rates": {"about": "By transition-state theory, at kT/h over the highest in free energy of the top and the two sides, with no tunnelling, diffusion or count of equivalent paths. Where two fragments meet, a constant is per site, and is to be multiplied by both coverages. The adsorbate's atoms vibrate harmonically on a rigid slab, with imaginary modes and those under 50 cm⁻¹ raised to that, which understates the entropy of what is loosely bound.", "°C": [200, 300, 400], "forward": {"rev-vdW-DF2_zero_point_change_to_the_top_eV": -0.17, "rev-vdW-DF2_prefactor_over_the_top_at_300_°C_per_s": "3.3e+12", "log10_rate_constant_per_s": {"rev-vdW-DF2": [6.1, 7.3, 8.1], "r²SCAN+rVV10": [6.3, 7.5, 8.2], "optB88-vdW": [4.8, 6.1, 7.1], "RPBE": [5.4, 6.7, 7.6], "range": [1.5, 1.4, 1.1], "range_without_RPBE": [1.5, 1.4, 1.1]}}, "backward": {"rev-vdW-DF2_zero_point_change_to_the_top_eV": -0.19, "rev-vdW-DF2_prefactor_over_the_top_at_300_°C_per_s": "4.8e+12", "log10_rate_constant_per_s": {"rev-vdW-DF2": [3.2, 4.9, 6.1], "r²SCAN+rVV10": [2.4, 4.2, 5.5], "optB88-vdW": [2.5, 4.3, 5.6], "RPBE": [2.4, 4.2, 5.5], "range": [0.8, 0.7, 0.6], "range_without_RPBE": [0.8, 0.7, 0.6]}}}, "in_rev-vdW-DF2": {"apart": {"Ir(CH2CHCH2)*": "Ir to 4 Ir; C to 1 Ir (×2)", "O*": "O to 2 Ir", "Ir(CH2CHCH)*": "Ir to 4 Ir; C to 2 Ir", "OH*": "O to 2 Ir"}, "along_the_path": {"before": {"eV_against_the_top_on_the_structures_mesh": -0.73, "parting_C2–H4_Å": 1.1, "forming_H4–O10_Å": 2.17, "bonded": "Ir to 4 Ir; C to 1 Ir; O to 2 Ir"}, "top": {"eV_against_the_top_on_the_structures_mesh": 0.0, "parting_C2–H4_Å": 1.42, "forming_H4–O10_Å": 1.19, "bonded": "Ir to 4 Ir; C to 2 Ir; H to 1 Ir; O to 2 Ir"}, "after": {"eV_against_the_top_on_the_structures_mesh": -0.81, "parting_C2–H4_Å": 2.42, "forming_H4–O10_Å": 0.98, "bonded": "Ir to 4 Ir; C to 2 Ir; O to 2 Ir"}}, "at_the_top": {"bonds_to_the_slab_Å": {"Ir1–Ir(s)": [2.56, 2.58, 2.59, 2.6], "C2–Ir(s)": [2.04, 2.33], "H3–Ir(s)": [1.88], "O10–Ir(s)": [2.02, 2.05]}, "own_bonds_Å": {"C2–H3": 1.19, "Ir1–C5": 2.21, "C2–C5": 1.47, "Ir1–C7": 2.12, "C5–C7": 1.44, "H4–O10": 1.19}, "bader_charge_e": -0.69, "bader_charges_e": {"Ir1": 0.1, "C2": -0.38, "C5": -0.07, "C7": -0.13, "O10": -0.86}, "work_function_eV": {"clean": 5.81, "with_it": 5.06}, "d_band_centre_of_the_bonded_atoms_when_clean_eV": -2.02, "largest_move_of_a_slab_atom_Å": 0.12, "wavenumbers_cm-1": "1279i 83 109 119 144 202 239 354 374 431 441 491 518 552 676 709 844 920 939 1037 1159 1170 1234 1305 1351 1417 2080 2996 3005 3082", "structure_Å": "Ir1 0.00 0.00 1.74; C2 -2.54 1.49 1.76; H3 -3.72 1.56 1.89; H4 -2.55 2.90 1.88; C5 -1.93 0.52 2.68; H6 -2.51 -0.38 2.91; C7 -0.80 0.81 3.52; H8 -0.44 1.84 3.60; H9 -0.64 0.20 4.41; O10 -2.71 4.02 1.52; Ir(s) -1.35 -1.42 0.03; Ir(s) -1.39 1.41 0.08; Ir(s) 1.40 -1.40 0.07; Ir(s) 1.38 1.35 0.06; Ir(s) -4.14 1.29 0.08; Ir(s) -4.14 4.11 0.09; Ir(s) -1.29 4.14 0.06"}}, "run_times": ["a search for a fragment's poses with the learned potential PET-MAD (89 atoms): 839 s on 16 vCPUs (Intel Xeon).", "a search for a step's saddles with the learned potential PET-MAD (90 atoms): 979 s on 16 vCPUs (Intel Xeon).", "rev-vdW-DF2 search for a saddle and its ends in our DFT code, with the learned potential PET-MAD choosing the steps, 2 runs (90 atoms): 986 to 1,811 s each on 16 vCPUs (Intel Xeon).", "rev-vdW-DF2 relaxation of a slab in our DFT code (80 atoms): 58 s on 16 vCPUs (Intel Xeon).", "rev-vdW-DF2 single point on a slab in our DFT code, with a search for lower electronic states, 3 runs (80 to 90 atoms): 29 to 838 s each on 16 vCPUs (AMD EPYC, Intel Xeon).", "r²SCAN+rVV10 single point on a slab in our DFT code, with a search for lower electronic states, 2 runs (80 to 90 atoms): 193 to 386 s each on 16 vCPUs (AMD EPYC, Intel Xeon).", "optB88-vdW single point on a slab in our DFT code, with a search for lower electronic states, 2 runs (80 to 90 atoms): 49 to 313 s each on 16 vCPUs (AMD EPYC, Intel Xeon).", "RPBE single point on a slab in our DFT code, with a search for lower electronic states, 2 runs (80 to 90 atoms): 56 to 132 s each on 16 vCPUs (AMD EPYC, Intel Xeon).", "searches for saddles and their ends with a learned potential, and not DFT (90 atoms): 6 s on one shared H100.", "rev-vdW-DF2 force constants of an adsorbate by finite differences in our DFT code, 2 runs (90 atoms): 557 to 722 s each on 16 vCPUs (AMD EPYC)."]}